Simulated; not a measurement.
{"formula": "SmNiP", "space_group": "P6_3/mmc", "property": "orbital make-up of the electronic states", "method": {"name": "r²SCAN, with Löwdin's projections of the states", "program": "our DFT code", "known_error": "In our tests on 61 crystals, our DFT code and VASP agreed within 0.05 eV on a centre and 1 point on a share nine times in ten, but another choice of orbitals often changes a share by 10 to 60% of itself, and typically moves a centre by 0.1 eV, or by 0.3 for an early metal's d and 0.7 for a metal's p."}, "notes": ["Our DFT code projects the states on free atoms' orbitals, made orthogonal by Löwdin's method, and our own script averages over energy, so counts and shares are approximate.", "A shell's centre is the mean energy of the middle 80% of its filled states, over all its element's atoms, and its marks are the means around their 10% and 90% points. Its count includes its share of the bonds, so a formally empty shell has one too.", "Energies are from the Fermi level, and states are counted down to −12 eV, or −17 for Sm 5d and P 3p. A shell may have gaps between its marks, so its centre is a mean and needn't be a level. Weight in a distant band can pull a mark far out, and the centre too.", "Densities of states are of both spins, and are converged to about 5%, except beside narrow peaks and in dips. Those at the Fermi level are averaged over about 0.1 eV, so beside a steep edge they take in its tail.", "The rest of the states lies in shells that aren't named, such as most elements' outer s, or in no orbital, as between the atoms. Most metals' empty p shells aren't projected on, so their neighbours' counts and shares take in part of that weight.", "The d shell of Sm is wide enough to take in part of the neighbours' states, so its weight in the filled states and at the Fermi level can be too high.", "The remaining notes are on the crystal's structure and ground state.", "Sm is calculated as trivalent, with its 4f electrons held in the core, so their moment and levels are left out. Its PAW file is pslibrary's, regenerated with an added f projector that was set by agreement with VASP."], "values": {"filled_shells": {"Sm 5d": {"electrons_per_atom": 2.2, "centre_eV": -2.84, "lower_mark_eV": null, "upper_mark_eV": -0.4}, "Ni 3d": {"electrons_per_atom": 8.9, "centre_eV": -1.97, "lower_mark_eV": -3.8, "upper_mark_eV": -0.9}, "P 3p": {"electrons_per_atom": 3.9, "centre_eV": -3.76, "lower_mark_eV": -5.5, "upper_mark_eV": -1.0}}, "states_at_the_fermi_level_per_eV_per_atom": 0.56, "mean_states_per_eV_per_atom_in_ranges_from_the_fermi_level": {"−1.5 to 0 eV": 0.89, "−0.3 to 0 eV": 0.46, "0 to 0.3 eV": 0.55, "0 to 1.5 eV": 0.42}, "shares_at_the_fermi_level_percent": {"Sm 5d": 52, "Ni 3d": 23, "P 3p": 12, "the rest": 14}, "states_at_the_fermi_level_per_eV_per_atom_of_its_element": {"Sm 5d": 0.87, "Ni 3d": 0.38, "P 3p": 0.19}}, "structure": {"cell": {"a": 3.916, "c": 15.95}, "sites": [["Sm", "2a", 0, 0, 0], ["Sm", "2b", 0, 0, 0.25], ["Ni", "4f", "1/3", "2/3", 0.1261], ["P", "4f", "1/3", "2/3", 0.6243]], "relaxed_in": "r²SCAN", "starting_structure": "a calculated one from the Materials Project"}, "ground_state": {"method": "r²SCAN", "program": "our DFT code", "energy_above_hull_meV_per_atom": 7, "magnetic_order_without_4f_moments": "none"}, "notes_on_the_results": {"notes": ["Part of Sm 5d lies far down, among the s bands, which pull its lower mark down to −8.3 eV, so that isn't given as a value.", "Within 1.5 eV of the Fermi level the density of states, per eV and atom and averaged over about 0.1 eV, is highest (1.39) at −0.85 eV. It stays above half of that from −2.58 to −0.58 eV, which reaches beyond those 1.5 eV. Within 1.5 eV of the Fermi level it is lowest (0.15) at the upper end of that range.", "The remaining notes are on the crystal's structure and ground state.", "The crystal lies 7 meV per atom above another structure of this formula, in space group P6_3/mmc too but with its atoms arranged differently."]}, "run_times": {"this_property": ["Our DFT code, r²SCAN single point with density of states (12 atoms, 363 k-points, 1,805-point k-mesh for the density of states): 21 s on 16 vCPUs (AMD EPYC)."]}}